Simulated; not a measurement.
{"formula": "CdI2", "space_group": "P3m1", "property": "second-order optical susceptibility", "method": {"name": "r²SCAN perturbation theory to third order, for the electrons at low frequency with the ions held, on the structure from r²SCAN+rVV10", "program": "The DFT code, with our own scripts for the figures over directions", "known_error": "In our tests on 17 crystals with gaps over 1.5 eV in r²SCAN, a main entry was typically 15% from the one measured with infrared light and at worst 3 times it, in NaNO₂, and small entries were far rougher."}, "notes": ["The response has local fields but no excitons, and keeps r²SCAN's own gap, which is about 2.7 eV on its k-mesh, though a mesh can miss the band edges.", "d is half of χ⁽²⁾, in Voigt's notation with x along a and z along c. Symmetry, and Kleinman's at low frequency, gives the entries that aren't listed, and all change sign in the inverted crystal.", "A powder's d is Kurtz and Perry's root mean square over orientations, which ignores phase matching. The largest d is a size, without its sign.", "Miller's ratio is the powder's d over the cube of the mean linear susceptibility.", "The values leave out spin–orbit coupling.", "The remaining notes are on the crystal's structure and ground state.", "The gap of a halide in r²SCAN+rVV10 is typically 25 to 35% too narrow, by our tests.", "With spin–orbit coupling a gap in r²SCAN+rVV10 is usually too narrow, so it needn't be nearer the real one than the gap without."], "structure": {"cell": {"a": 4.247, "c": 20.684}, "sites": [["Cd", "1a", 0, 0, 0], ["Cd", "1a", 0, 0, 0.3334], ["Cd", "1b", "1/3", "2/3", 0.6666], ["I", "1a", 0, 0, 0.5835], ["I", "1b", "1/3", "2/3", 0.2503], ["I", "1b", "1/3", "2/3", 0.9169], ["I", "1c", "2/3", "1/3", 0.0832], ["I", "1c", "2/3", "1/3", 0.4165], ["I", "1c", "2/3", "1/3", 0.7498]], "relaxed_in": "r²SCAN+rVV10", "starting_structure": "a calculated one from the Materials Project"}, "values": {"powder_d_pm_per_V": 1.59, "largest_d_with_pump_and_harmonic_polarised_alike_pm_per_V": 1.9, "light_polarised_for_that_d": "at θ = 49° from z and φ = 30° from x", "d_pm_per_V": {"d31": -1.46, "d33": -0.93, "d22": 0.0}, "refractive_indices_for_light_polarised": {"across c": 2.257, "along c": 2.078}, "miller_ratio_pm_per_V": 0.028}, "measured": ["Measured on CdI2 (phase not stated): refractive index 2.7 (at 600 nm)."], "ground_state": {"method": "r²SCAN+rVV10", "program": "dft", "energy_above_hull_meV_per_atom": 0, "magnetic_order": "none"}, "run_times": {"this_property": ["r²SCAN DFPT Raman tensors and χ⁽²⁾ with their ground state (9 atoms, 72 k-points, 162-point k-mesh for the density and further k-points of its own for the field's response): 5.8 min on 16 vCPUs (Intel Xeon)."]}}